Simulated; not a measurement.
{"subject": "A step of wet etching: the Si–N bond of Si(OPO(OH)₂)(OH)₂–NHSiH₃, attacked in water by OH⁻ with N(CH₃)₄⁺, with 3 further water molecules", "context": "The cluster is a free molecule that stands for one site of nitride in phosphoric acid, with no lattice to hold it. The etchant is met in concentrated TMAH. Clusters and etchants are crossed systematically, so this needn't be a workable etch, and one step's rate isn't a film's etch rate.", "cluster_smiles": "O=P(O)(O)O[Si:1](O)(O)[NH:2][SiH3]", "etchant_smiles": "[OH-:3].C[N+](C)(C)C", "numbered_atoms": "1 is the centre, 2 leaves it, and 3 or an atom like it attacks. Protons on N, O, S and halogens are free to move, so the names are of the starting forms.", "total_charge": 0, "method": {"search": "A learned potential (OrbMol-v2), with a correction for the solvent that we fitted to DFT, searched at random for the complexes, intermediates and saddles, with protons passing directly or by way of the other molecules. It kept only paths on which the named etchant breaks the named bond, though a water may bind the centre too, and which leave the cluster's other bonds whole. So an attack by another of the molecules, on another bond or on a capping group may be faster. Most of that search ran on a quicker network that we taught to copy the potential, which then refined the lowest. All structures are closed shells, so no path by way of radicals, or of the solid's own electrons and holes, was searched.", "structures_and_vibrations": "B3LYP-D4 in PySCF, in a C-PCM continuum of water with SMD's radii (but at least 2 Å for metals), then converged the lowest candidates, followed each saddle downhill to both its ends by relaxations in short steps, and gave the vibrations, by differences of its forces. Its basis is def2-SVP on H to F, and def2-TZVP on heavier atoms without the main groups' f functions, with diffuse functions on N, chalcogens and halogens. Every structure, vibration and energy here is from DFT or beyond. ", "energies": "Final energies are single points by PySCF, in the def2-TZVPD basis with density fitting, in SMD's continuum of water at 25 °C, with SMD18's radii for Br and I and at least 2 Å for each metal. Elements past Kr have def2's scalar-relativistic core potentials, and there is no other relativity, no spin–orbit coupling and no counterpoise correction. The second continuum is C-PCM, with 1.2 times the van der Waals radii (1.32 Å for H, and at least 2.4 Å for metals) and no surface tensions. The values in a vacuum are on the same structures. There most ions with two or more negative charges don't bind their last electrons, which only the basis holds in. CCSD(T) is a composite estimate of its basis limit in a vacuum, with ωB97M-V's solvation energy added: Hartree–Fock in quadruple zeta, MP2's correlation extrapolated from triple and quadruple zeta (both by PySCF), and Psi4's DLPNO-CCSD(T) less its local MP2 in triple zeta, with its normal cut-offs, but for a tight one on pairs and looser ones on triples. The bases are jun-cc-pV(n+d)Z for H, B to F and Al to Cl, cc-pwCVnZ for the d block, and aug-cc-pwCVnZ less its highest diffuse shell for the heavier p block, with core potentials from Cu on. The d block's outer cores and the heavier p block's d shells are correlated, and other cores are frozen. On 14 small reactions of ours, the local approximation was 0.014 eV (0.6% of their mean size) from canonical CCSD(T) on average, and at most 0.04 eV (3%), and bound every complex a little too weakly.", "charges_and_bond_orders": "Charges, Wiberg's bond orders (both in intrinsic atomic orbitals) and frontier levels are ωB97M-V's in SMD. Atoms are numbered by their lines in that point's own structure, and angles are in degrees.", "free_energies": "A free energy adds to each method's energy the zero-point and thermal terms of a rigid rotor and harmonic oscillator, with Grimme's free-rotor entropy for soft modes, at 1 mol/L. Each state is the lowest arrangement that was found for it, with no symmetry number or entropy of conformers, so values are for one bond. Changes of conformer and of hydrogen bonds, the moves of protons away from an intermediate's centre or within the reactants' and products' complexes, and a metal's uptake of water are all taken to be fast.", "barriers_and_rates": "The barrier is the largest rise in free energy along the path, from the separate reactants, their complex, or any intermediate that is reached before that rise's top. B3LYP-D4, with estimated thermal terms, judges which minima off the path are so reached. But where such a minimum seemed deep enough to raise the barrier, and its way in lay within about 30 kJ/mol of that top, ωB97M-V at 25 °C settles it for all methods. Every method's barrier is along the path that is lowest by ωB97M-V, which needn't be its own lowest. Rates are Eyring's, with no tunnelling or recrossing. The continuum is that of pure water at 25 °C at every temperature, which is a rough stand-in for a hot or concentrated bath, and its own entropy is counted in the energy. Bringing molecules together costs a gas's entropy here, so a barrier from the separate reactants probably grows too fast with temperature, by roughly 15 kJ/mol in 100 K, and these rates give no reliable activation energy."}, "known_errors": "These calculations missed their check against measurements, in every method. On 31 measured rates of molecules in water, ωB97M-V's barriers are 13 kJ/mol (17%) off on average, which is over a hundredfold in rate. It orders 49 of 53 clearly different pairs of molecules' rates rightly, but its differences are about as far off as the measured ones are large. Against 19 etch rates of Si, Ge and their compounds, each taken as one site's barrier, it's 27 kJ/mol (30%) off, and orders only 16 of 21 clear pairs rightly, so it doesn't predict selectivities. Its 22 activation energies are 30 kJ/mol (51%) too low on average. No molecule tested an oxidation, fluoride's attack on Si, or any bond of Si or Ge but Si–O, and nothing tested HfO₂, ZrO₂, a low-k film or any III–V compound but AlN. For Si–N bonds, ωB97M-V's barriers are 38 kJ/mol (40%) too low on average against six etch rates of silicon nitride, and they wrongly make it faster than silica in dilute HF. Water's own path also runs in such a bath, so a barrier above water's doesn't mean that this etchant slows the step. In our own tests, three new searches in place of the one, with an earlier and less thorough way of following them up, moved 102 barriers by 4 kJ/mol (6%) on average, 13 of them by over 10, and by at most 26. Converging and vibrating the structures again in a triple-zeta basis on every atom moved 21 smaller cases' barriers by 1.2 kJ/mol (1.4%) on average, and by at most 4. The forces leave out the grid's response. Adding it, on a finer grid, moved 34 structures' free energies by 0.3 kJ/mol on average (0.4% of a typical barrier), and by at most 3.", "separate_reactants": {"about": "The zero of every level is the cluster alone at 1 mol/L, and the etchant together with its waters at 1 mol/L, each in the continuum. That leaves out the coming together of C₄H₁₂N⁺ and OH⁻ from a dilute bath, whose free energy is +6 kJ/mol by ωB97M-V at 1 mol/L, from three waters round each.", "cluster": {"centre": "Si6", "centre's_charge": 1.92, "centre's_neighbours": [{"atoms": "Si6–N9", "group": "NH(Si), which leaves", "length_ang": 1.685, "bond_order": 0.82, "charge": -1.21, "hydrogen_bonds_accepted": 0}, {"atoms": "Si6–O5", "group": "O(P)", "length_ang": 1.676, "bond_order": 0.62, "charge": -0.97, "hydrogen_bonds_accepted": 0, "angle_from_the_leaving_atom": 114}, {"atoms": "Si6–O7", "group": "OH", "length_ang": 1.639, "bond_order": 0.74, "charge": -0.89, "hydrogen_bonds_accepted": 1, "angle_from_the_leaving_atom": 113}, {"atoms": "Si6–O8", "group": "OH", "length_ang": 1.624, "bond_order": 0.79, "charge": -0.9, "hydrogen_bonds_accepted": 0, "angle_from_the_leaving_atom": 107}], "highest_filled_eV": -10.214, "lowest_empty_eV": 0.597}, "etchant_with_its_waters": {"molecules": "C₄H₁₂N⁺ + OH⁻ + 3 H₂O", "highest_filled_eV": -9.823}}, "mechanism": "associative: the centre takes a new group, and the bond breaks afterwards", "lowest_path_found": [{"point": "the reactants' complex", "molecules": "Si₂H₇PNO₆⁻ + C₄H₁₂N⁺ + 4 H₂O", "free_energy_at_25_C_kJ_per_mol": {"ωB97M-V": -95.6, "PBE0-D3(BJ)": -100.7, "r²SCAN-D4": -99.5, "LC-ωPBE-D3(BJ)": -94.0, "ωB97M-V in C-PCM": -99.6}, "energy_without_thermal_terms_by_ωB97M-V_kJ_per_mol": -175.5, "centre": "Si6", "centre's_charge": 1.88, "centre's_neighbours": [{"atoms": "Si6–N9", "group": "NH(Si), which leaves", "length_ang": 1.698, "bond_order": 0.79, "charge": -1.2, "hydrogen_bonds_accepted": 0}, {"atoms": "Si6–O5", "group": "O(P)", "length_ang": 1.653, "bond_order": 0.67, "charge": -0.99, "hydrogen_bonds_accepted": 0, "angle_from_the_leaving_atom": 111}, {"atoms": "Si6–O7", "group": "OH", "length_ang": 1.628, "bond_order": 0.79, "charge": -0.93, "hydrogen_bonds_accepted": 0, "angle_from_the_leaving_atom": 108}, {"atoms": "Si6–O8", "group": "OH", "length_ang": 1.638, "bond_order": 0.75, "charge": -0.91, "hydrogen_bonds_accepted": 1, "angle_from_the_leaving_atom": 108}], "imaginary_modes_counted_as_real_per_cm": ["10i"]}, {"point": "saddle 1", "what": "Between the two ends of its descents, Si6–O17 forms and H20 moves from O17 to O3.", "unstable_mode_per_cm": "118i", "that_mode_mostly_changes": ["Si6–O17"], "free_energy_at_25_C_kJ_per_mol": {"ωB97M-V": -35.1, "PBE0-D3(BJ)": -35.6, "r²SCAN-D4": -39.6, "LC-ωPBE-D3(BJ)": -34.3, "ωB97M-V in C-PCM": -20.1}, "energy_without_thermal_terms_by_ωB97M-V_kJ_per_mol": -123.8, "centre": "Si6", "centre's_charge": 1.87, "centre's_neighbours": [{"atoms": "Si6–N9", "group": "NH₂(Si), which leaves", "length_ang": 1.853, "bond_order": 0.53, "charge": -0.95, "hydrogen_bonds_accepted": 0}, {"atoms": "Si6–O5", "group": "O(P)", "length_ang": 1.622, "bond_order": 0.74, "charge": -1.0, "hydrogen_bonds_accepted": 0, "angle_from_the_leaving_atom": 100}, {"atoms": "Si6–O7", "group": "OH", "length_ang": 1.614, "bond_order": 0.81, "charge": -0.92, "hydrogen_bonds_accepted": 0, "angle_from_the_leaving_atom": 96}, {"atoms": "Si6–O8", "group": "OH", "length_ang": 1.634, "bond_order": 0.77, "charge": -0.9, "hydrogen_bonds_accepted": 0, "angle_from_the_leaving_atom": 96}, {"atoms": "Si6–O17", "group": "OH₂", "length_ang": 2.418, "bond_order": 0.17, "charge": -0.77, "hydrogen_bonds_accepted": 0, "angle_from_the_leaving_atom": 177}], "other_imaginary_modes_counted_as_real_per_cm": ["9i"]}, {"point": "intermediate 1", "what": "an adduct", "molecules": "Si₂H₉PNO₇⁻ + C₄H₁₂N⁺ + 3 H₂O", "free_energy_at_25_C_kJ_per_mol": {"ωB97M-V": -102.2, "PBE0-D3(BJ)": -98.9, "r²SCAN-D4": -103.1, "LC-ωPBE-D3(BJ)": -101.2, "ωB97M-V in C-PCM": -103.4}, "energy_without_thermal_terms_by_ωB97M-V_kJ_per_mol": -189.8, "centre": "Si6", "centre's_charge": 1.83, "centre's_neighbours": [{"atoms": "Si6–N9", "group": "NH₂(Si), which leaves", "length_ang": 2.015, "bond_order": 0.39, "charge": -0.94, "hydrogen_bonds_accepted": 0}, {"atoms": "Si6–O5", "group": "O(P)", "length_ang": 1.758, "bond_order": 0.55, "charge": -1.0, "hydrogen_bonds_accepted": 0, "angle_from_the_leaving_atom": 178}, {"atoms": "Si6–O7", "group": "OH", "length_ang": 1.674, "bond_order": 0.68, "charge": -0.9, "hydrogen_bonds_accepted": 1, "angle_from_the_leaving_atom": 85}, {"atoms": "Si6–O8", "group": "OH", "length_ang": 1.672, "bond_order": 0.7, "charge": -0.92, "hydrogen_bonds_accepted": 0, "angle_from_the_leaving_atom": 85}, {"atoms": "Si6–O17", "group": "OH", "length_ang": 1.657, "bond_order": 0.74, "charge": -0.94, "hydrogen_bonds_accepted": 0, "angle_from_the_leaving_atom": 86}]}, {"point": "saddle 2", "what": "Between the two ends of its descents, Si6–N9 breaks.", "unstable_mode_per_cm": "128i", "that_mode_mostly_changes": ["Si6–N9"], "free_energy_at_25_C_kJ_per_mol": {"ωB97M-V": -93.2, "PBE0-D3(BJ)": -88.5, "r²SCAN-D4": -94.2, "LC-ωPBE-D3(BJ)": -87.5, "ωB97M-V in C-PCM": -97.6}, "energy_without_thermal_terms_by_ωB97M-V_kJ_per_mol": -176.7, "centre": "Si6", "centre's_charge": 1.88, "centre's_neighbours": [{"atoms": "Si6–N9", "group": "NH₂(Si), which leaves", "length_ang": 2.477, "bond_order": 0.18, "charge": -0.98, "hydrogen_bonds_accepted": 0}, {"atoms": "Si6–O5", "group": "O(P)", "length_ang": 1.699, "bond_order": 0.62, "charge": -0.99, "hydrogen_bonds_accepted": 0, "angle_from_the_leaving_atom": 179}, {"atoms": "Si6–O7", "group": "OH", "length_ang": 1.646, "bond_order": 0.73, "charge": -0.91, "hydrogen_bonds_accepted": 0, "angle_from_the_leaving_atom": 79}, {"atoms": "Si6–O8", "group": "OH", "length_ang": 1.647, "bond_order": 0.74, "charge": -0.9, "hydrogen_bonds_accepted": 0, "angle_from_the_leaving_atom": 84}, {"atoms": "Si6–O17", "group": "OH", "length_ang": 1.64, "bond_order": 0.76, "charge": -0.94, "hydrogen_bonds_accepted": 0, "angle_from_the_leaving_atom": 79}]}, {"point": "the products' complex", "molecules": "SiH₄PO₇⁻ + C₄H₁₂N⁺ + SiH₅N + 3 H₂O", "free_energy_at_25_C_kJ_per_mol": {"ωB97M-V": -130.6, "PBE0-D3(BJ)": -135.4, "r²SCAN-D4": -138.6, "LC-ωPBE-D3(BJ)": -130.0, "ωB97M-V in C-PCM": -132.1}, "energy_without_thermal_terms_by_ωB97M-V_kJ_per_mol": -212.2, "centre": "Si6", "centre's_charge": 1.93, "centre's_neighbours": [{"atoms": "Si6–N9", "group": "NH₂(Si), which leaves", "length_ang": 4.786, "bond_order": 0, "charge": -0.98, "hydrogen_bonds_accepted": 1}, {"atoms": "Si6–O5", "group": "O(P)", "length_ang": 1.647, "bond_order": 0.67, "charge": -0.99, "hydrogen_bonds_accepted": 0}, {"atoms": "Si6–O7", "group": "OH", "length_ang": 1.625, "bond_order": 0.79, "charge": -0.94, "hydrogen_bonds_accepted": 0}, {"atoms": "Si6–O8", "group": "OH", "length_ang": 1.622, "bond_order": 0.79, "charge": -0.94, "hydrogen_bonds_accepted": 0}, {"atoms": "Si6–O19", "group": "OH", "length_ang": 1.637, "bond_order": 0.75, "charge": -0.91, "hydrogen_bonds_accepted": 0}]}], "barrier": {"at_25_C_kJ_per_mol": {"ωB97M-V": 60.5, "PBE0-D3(BJ)": 65.1, "r²SCAN-D4": 60.0, "LC-ωPBE-D3(BJ)": 59.7, "ωB97M-V in C-PCM": 79.6}, "range_over_the_methods_kJ_per_mol": 19.9, "that_range_as_percent_of_ωB97M-V's_barrier": 33, "by_ωB97M-V_it_runs": "from the reactants' complex to saddle 1", "its_parts_by_ωB97M-V_kJ_per_mol": {"energy_in_a_vacuum": 147.0, "the_continuum": -95.2, "zero_point_energy": 4.4, "thermal_enthalpy": -3.8, "minus_T_times_entropy": 8.1}, "the_same_rise_by_the_structures'_B3LYP-D4_kJ_per_mol": 69.1}, "rates": [{"celsius": 25, "barrier_by_ωB97M-V_kJ_per_mol": 60.5, "log10_of_the_rate_per_second_with_1_mol_per_L_of_etchant_with_its_parts_together": {"ωB97M-V": 2.2, "PBE0-D3(BJ)": 1.4, "r²SCAN-D4": 2.3, "LC-ωPBE-D3(BJ)": 2.3, "ωB97M-V in C-PCM": -1.1}}, {"celsius": 80, "barrier_by_ωB97M-V_kJ_per_mol": 61.6, "log10_of_the_rate_per_second_with_1_mol_per_L_of_etchant_with_its_parts_together": {"ωB97M-V": 3.8, "PBE0-D3(BJ)": 3.1, "r²SCAN-D4": 3.8, "LC-ωPBE-D3(BJ)": 3.9, "ωB97M-V in C-PCM": 0.9}}], "another_path": {"mechanism": "associative: the centre takes a new group, and the bond breaks afterwards", "points": ["the reactants' complex", {"point": "saddle 3", "what": "Between the two ends of its descents, Si6–O17 forms.", "unstable_mode_per_cm": "136i", "that_mode_mostly_changes": ["Si6–O17"], "free_energy_at_25_C_kJ_per_mol": {"ωB97M-V": -34.8, "PBE0-D3(BJ)": -35.2, "r²SCAN-D4": -39.2, "LC-ωPBE-D3(BJ)": -32.7, "ωB97M-V in C-PCM": -31.4}, "energy_without_thermal_terms_by_ωB97M-V_kJ_per_mol": -123.7, "centre": "Si6", "centre's_charge": 1.87, "centre's_neighbours": [{"atoms": "Si6–N9", "group": "NH₂(Si), which leaves", "length_ang": 1.863, "bond_order": 0.52, "charge": -0.95, "hydrogen_bonds_accepted": 0}, {"atoms": "Si6–O5", "group": "O(P)", "length_ang": 1.615, "bond_order": 0.75, "charge": -0.99, "hydrogen_bonds_accepted": 0, "angle_from_the_leaving_atom": 100}, {"atoms": "Si6–O7", "group": "OH", "length_ang": 1.624, "bond_order": 0.79, "charge": -0.91, "hydrogen_bonds_accepted": 0, "angle_from_the_leaving_atom": 96}, {"atoms": "Si6–O8", "group": "OH", "length_ang": 1.637, "bond_order": 0.77, "charge": -0.9, "hydrogen_bonds_accepted": 0, "angle_from_the_leaving_atom": 94}, {"atoms": "Si6–O17", "group": "OH₂", "length_ang": 2.357, "bond_order": 0.2, "charge": -0.76, "hydrogen_bonds_accepted": 0, "angle_from_the_leaving_atom": 173}]}, {"point": "intermediate 2", "what": "an adduct", "molecules": "Si₂H₉PNO₇⁻ + C₄H₁₂N⁺ + 3 H₂O", "free_energy_at_25_C_kJ_per_mol": {"ωB97M-V": -50.7, "PBE0-D3(BJ)": -52.8, "r²SCAN-D4": -58.0, "LC-ωPBE-D3(BJ)": -53.0, "ωB97M-V in C-PCM": -42.3}, "energy_without_thermal_terms_by_ωB97M-V_kJ_per_mol": -139.9, "centre": "Si6", "centre's_charge": 1.85, "centre's_neighbours": [{"atoms": "Si6–N9", "group": "NH₂(Si), which leaves", "length_ang": 1.934, "bond_order": 0.46, "charge": -0.94, "hydrogen_bonds_accepted": 0}, {"atoms": "Si6–O5", "group": "O(P)", "length_ang": 1.639, "bond_order": 0.69, "charge": -1.0, "hydrogen_bonds_accepted": 0, "angle_from_the_leaving_atom": 91}, {"atoms": "Si6–O7", "group": "OH", "length_ang": 1.654, "bond_order": 0.73, "charge": -0.89, "hydrogen_bonds_accepted": 0, "angle_from_the_leaving_atom": 88}, {"atoms": "Si6–O8", "group": "OH", "length_ang": 1.657, "bond_order": 0.73, "charge": -0.91, "hydrogen_bonds_accepted": 0, "angle_from_the_leaving_atom": 88}, {"atoms": "Si6–O17", "group": "OH₂", "length_ang": 1.899, "bond_order": 0.43, "charge": -0.73, "hydrogen_bonds_accepted": 0, "angle_from_the_leaving_atom": 176}]}, {"point": "saddle 4", "what": "Between the two ends of its descents, H20 moves from O17 to O3.", "unstable_mode_per_cm": "352i", "that_mode_mostly_changes": ["O3–H20", "O17–H20"], "free_energy_at_25_C_kJ_per_mol": {"ωB97M-V": -55.7, "PBE0-D3(BJ)": -58.4, "r²SCAN-D4": -61.6, "LC-ωPBE-D3(BJ)": -59.5, "ωB97M-V in C-PCM": -51.7}, "energy_without_thermal_terms_by_ωB97M-V_kJ_per_mol": -136.8, "note": "By ωB97M-V, with the thermal terms, it lies under a neighbouring minimum, and so is no barrier from that side.", "centre": "Si6", "centre's_charge": 1.85, "centre's_neighbours": [{"atoms": "Si6–N9", "group": "NH₂(Si), which leaves", "length_ang": 1.981, "bond_order": 0.42, "charge": -0.93, "hydrogen_bonds_accepted": 0}, {"atoms": "Si6–O5", "group": "O(P)", "length_ang": 1.667, "bond_order": 0.66, "charge": -0.99, "hydrogen_bonds_accepted": 0, "angle_from_the_leaving_atom": 86}, {"atoms": "Si6–O7", "group": "OH", "length_ang": 1.648, "bond_order": 0.74, "charge": -0.93, "hydrogen_bonds_accepted": 0, "angle_from_the_leaving_atom": 90}, {"atoms": "Si6–O8", "group": "OH", "length_ang": 1.659, "bond_order": 0.74, "charge": -0.9, "hydrogen_bonds_accepted": 0, "angle_from_the_leaving_atom": 86}, {"atoms": "Si6–O17", "group": "OH₂", "length_ang": 1.836, "bond_order": 0.48, "charge": -0.77, "hydrogen_bonds_accepted": 0, "angle_from_the_leaving_atom": 174}], "other_changing_bonds": [{"atoms": "O3–H20", "length_ang": 1.316, "bond_order": 0.33}, {"atoms": "O17–H20", "length_ang": 1.121, "bond_order": 0.51}]}, "intermediate 1", "saddle 2", "the products' complex"], "barrier_at_25_C_kJ_per_mol": {"ωB97M-V": 60.7, "PBE0-D3(BJ)": 65.5, "r²SCAN-D4": 60.4, "LC-ωPBE-D3(BJ)": 61.2, "ωB97M-V in C-PCM": 68.3}}, "net_reaction": {"about": "That bond's reaction with the neutral reagent, between separate molecules in the continuum with no explicit water, each at 1 mol/L but for water, which is pure. Against eight measured equilibria, ωB97M-V's net reactions are 28 kJ/mol (109%) too favourable for the four in which HF replaces a borate's OH, and 6 (47%) off on average for the rest.", "smiles": "O + O=P(O)(O)O[Si](O)(O)N[SiH3] >> N[SiH3] + O=P(O)(O)O[Si](O)(O)O", "free_energy_at_25_C_kJ_per_mol": {"ωB97M-V": -34.3, "PBE0-D3(BJ)": -31.5, "r²SCAN-D4": -37.9, "LC-ωPBE-D3(BJ)": -29.1, "CCSD(T)": -34.0, "ωB97M-V in C-PCM": -39.6}, "energy_without_thermal_terms_by_ωB97M-V_kJ_per_mol": -15.3}, "other_saddles_or_held_points": {"about": "These are the structures' own B3LYP-D4 energies, with no thermal terms, above the reactants' complex. None is on the paths above.", "list": [{"between": ["the reactants' complex", "an adduct"], "is_a_saddle": true, "energy_kJ_per_mol": 72.6, "changing_bonds_ang": ["Si–O 2.30"]}, {"between": ["intermediate 1", "an adduct"], "is_a_saddle": true, "energy_kJ_per_mol": 73.1, "changing_bonds_ang": ["O–H 1.15", "O–H 1.36", "O–H 1.09", "O–H 1.27"]}, {"between": ["an adduct", "an adduct"], "is_a_saddle": true, "energy_kJ_per_mol": 79.7, "changing_bonds_ang": ["O–H 1.17", "O–H 1.25"]}]}, "starts_in_the_search": 9455, "series": ["Si(OH)₂R–NHSiH₃, in which what changes is the group R on the centre", "Si(OPO(OH)₂)(OH)₂–NHSiH₃ with each etchant"], "structures_ang": {"the separate cluster": ["O -1.229 -2.379 0.938", "P -1.022 -1.959 -0.573", "O -1.813 -2.811 -1.470", "O 0.541 -1.938 -0.850", "O -1.355 -0.430 -0.660", "Si -0.827 0.918 0.184", "O -0.561 0.235 1.651", "O -2.023 2.013 0.113", "N 0.556 1.636 -0.457", "Si 2.231 1.179 -0.323", "H -0.925 -1.688 1.571", "H 0.982 -2.806 -0.837", "H -0.129 0.725 2.366", "H -2.939 1.748 0.288", "H 0.372 2.398 -1.115", "H 2.731 0.523 -1.558", "H 3.053 2.390 -0.082", "H 2.358 0.244 0.815"], "the reactants' complex": ["O 1.288 -1.951 -1.950", "P 0.361 -0.786 -2.046", "O 1.251 0.527 -2.246", "O -0.728 -0.835 -3.096", "O -0.333 -0.573 -0.618", "Si -1.525 0.216 0.210", "O -1.314 1.825 0.069", "O -2.971 -0.276 -0.380", "N -1.466 -0.178 1.861", "Si -2.296 -1.444 2.702", "O -2.985 -2.055 -2.337", "C 2.085 1.072 1.431", "N 2.871 -0.166 1.745", "C 3.761 -0.495 0.584", "C 3.707 0.070 2.966", "C 1.935 -1.312 1.994", "O -0.352 2.672 -2.316", "O -2.139 1.404 -3.807", "O -4.277 1.551 -2.022", "H 0.731 1.375 -2.316", "H -3.002 -1.010 -1.062", "H -0.978 2.207 -0.780", "H -2.129 -1.710 -2.708", "H -0.777 0.335 2.414", "H -2.452 -2.626 1.819", "H -1.496 -1.813 3.895", "H -3.653 -1.042 3.159", "H -2.800 -2.968 -2.070", "H 2.786 1.902 1.292", "H 1.409 1.277 2.270", "H 1.516 0.897 0.514", "H 4.432 0.354 0.408", "H 4.338 -1.393 0.832", "H 3.132 -0.676 -0.295", "H 4.393 0.900 2.764", "H 4.268 -0.846 3.187", "H 3.040 0.320 3.800", "H 1.307 -1.065 2.857", "H 2.533 -2.207 2.199", "H 1.315 -1.454 1.104", "H -0.109 3.576 -2.565", "H -1.048 2.355 -2.963", "H -2.944 1.430 -3.238", "H -1.682 0.558 -3.573", "H -3.901 0.921 -1.366", "H -5.101 1.137 -2.322"], "saddle 1": ["O -0.388 -2.675 -1.215", "P 0.551 -1.598 -1.696", "O 0.569 -1.381 -3.206", "O 1.963 -1.702 -1.104", "O -0.061 -0.197 -1.074", "Si 0.260 1.392 -1.122", "O 1.696 1.908 -1.646", "O -1.053 2.362 -1.212", "N 0.600 1.695 0.674", "Si 1.404 3.259 1.143", "O 2.340 -0.430 1.200", "C -2.772 -2.541 1.627", "N -2.369 -1.202 2.167", "C -3.060 -0.961 3.475", "C -2.759 -0.133 1.190", "C -0.883 -1.175 2.374", "O -0.280 1.075 -3.457", "O 4.040 -0.930 -2.541", "O 3.024 1.218 -3.809", "H 0.046 0.126 -3.537", "H 3.255 -0.113 1.195", "H 2.105 1.669 -2.528", "H -1.492 2.377 -2.076", "H -0.268 1.574 1.211", "H 2.852 3.061 0.957", "H 1.066 3.487 2.562", "H 0.864 4.326 0.282", "H 2.235 -0.944 0.347", "H -2.483 -3.310 2.353", "H -2.254 -2.700 0.675", "H -3.859 -2.543 1.480", "H -2.755 0.021 3.854", "H -2.764 -1.750 4.176", "H -4.143 -0.986 3.306", "H -2.239 -0.321 0.245", "H -3.846 -0.172 1.049", "H -2.462 0.839 1.601", "H -0.395 -1.339 1.409", "H -0.607 -0.195 2.778", "H -0.617 -1.969 3.081", "H 1.230 0.903 0.980", "H 0.257 1.596 -4.072", "H 3.247 -1.251 -2.015", "H 4.298 -1.680 -3.098", "H 2.478 0.918 -4.552", "H 3.427 0.389 -3.432"], "intermediate 1": ["O -1.601 2.479 1.086", "P -0.153 2.065 1.153", "O 0.598 2.843 -0.029", "O 0.563 2.304 2.468", "O -0.007 0.547 0.767", "Si 0.533 -0.938 1.539", "O 1.436 -0.180 2.728", "O 1.314 -1.468 0.158", "N 1.197 -2.652 2.363", "Si 1.171 -2.732 4.161", "O 3.922 0.384 1.641", "C 0.042 0.616 -2.868", "N -1.418 0.274 -2.879", "C -1.669 -0.879 -1.953", "C -2.213 1.461 -2.424", "C -1.832 -0.102 -4.270", "O -0.991 -1.493 1.877", "O 3.034 1.878 -0.481", "O -3.080 0.220 1.279", "H 1.528 2.501 -0.189", "H 1.209 0.789 2.800", "H 3.097 0.141 2.123", "H 1.250 -0.840 -0.575", "H 2.155 -2.800 2.026", "H 2.451 -2.190 4.656", "H 1.048 -4.160 4.539", "H 0.011 -1.981 4.672", "H 0.653 -3.419 1.951", "H 0.607 -0.265 -3.193", "H 0.208 1.453 -3.556", "H 0.324 0.900 -1.849", "H -1.371 -0.579 -0.945", "H -2.738 -1.121 -1.982", "H -1.072 -1.733 -2.292", "H -3.276 1.194 -2.444", "H -1.904 1.718 -1.405", "H -2.014 2.294 -3.107", "H -2.900 -0.349 -4.260", "H -1.642 0.751 -4.932", "H -1.242 -0.971 -4.586", "H 4.436 0.910 2.272", "H -1.730 -0.876 1.653", "H 2.983 1.257 -1.224", "H 3.364 1.339 0.283", "H -2.602 1.090 1.215", "H -3.680 0.316 2.033"], "saddle 2": ["O -2.074 2.453 1.228", "P -1.259 2.525 -0.032", "O -1.622 3.901 -0.749", "O 0.243 2.378 0.120", "O -1.758 1.425 -1.061", "Si -1.210 -0.096 -1.586", "O 0.397 0.019 -1.249", "O -1.676 0.084 -3.155", "N -0.389 -2.303 -2.353", "Si 1.241 -2.306 -3.013", "O 1.911 3.280 -1.796", "C 1.370 -1.958 3.767", "N 0.995 -1.260 2.496", "C 0.757 -2.275 1.418", "C -0.255 -0.461 2.714", "C 2.107 -0.343 2.082", "O -2.110 -1.102 -0.654", "O -0.323 4.204 -3.040", "O -3.448 0.129 1.371", "H -1.164 4.031 -1.636", "H 0.590 0.837 -0.731", "H 1.348 2.974 -1.036", "H -1.585 -0.673 -3.746", "H -1.090 -2.736 -2.962", "H 1.395 -1.162 -3.941", "H 1.511 -3.553 -3.779", "H 2.207 -2.219 -1.898", "H -0.455 -2.789 -1.456", "H 2.284 -2.537 3.589", "H 1.541 -1.202 4.543", "H 0.547 -2.622 4.056", "H -0.062 -2.931 1.734", "H 0.492 -1.744 0.499", "H 1.678 -2.852 1.275", "H -0.508 0.050 1.781", "H -1.060 -1.145 3.004", "H -0.067 0.271 3.508", "H 1.814 0.163 1.156", "H 2.269 0.389 2.882", "H 3.010 -0.944 1.923", "H 2.455 3.999 -1.441", "H -2.636 -0.656 0.061", "H -0.609 3.542 -3.689", "H 0.559 3.887 -2.715", "H -2.993 1.014 1.364", "H -4.371 0.317 1.148"], "the products' complex": ["O -0.047 -0.262 2.467", "P -0.038 -1.255 1.344", "O 1.458 -1.488 0.885", "O -0.730 -2.576 1.603", "O -0.695 -0.604 0.034", "Si -2.108 -0.135 -0.673", "O -2.984 -1.454 -1.041", "O -2.910 0.912 0.272", "N 1.669 -3.004 -1.312", "Si 1.165 -2.167 -2.771", "O -3.246 -2.343 2.655", "C 2.427 2.320 1.121", "N 1.559 2.746 -0.025", "C 0.144 2.887 0.450", "C 1.625 1.711 -1.109", "C 2.042 4.060 -0.558", "O -2.699 0.375 2.877", "O -1.928 -3.827 -0.430", "O -1.761 0.731 -2.017", "H 1.546 -2.077 0.047", "H -3.289 -2.849 3.480", "H -2.602 -2.361 -0.876", "H -2.900 0.751 1.260", "H 2.653 -3.286 -1.305", "H 1.505 -2.907 -4.014", "H -0.302 -1.992 -2.703", "H 1.846 -0.853 -2.802", "H -2.331 -2.491 2.306", "H 2.364 3.082 1.907", "H 3.458 2.226 0.761", "H 2.061 1.357 1.493", "H -0.179 1.928 0.866", "H 0.114 3.666 1.221", "H -0.484 3.167 -0.403", "H 0.991 2.039 -1.941", "H 1.260 0.763 -0.707", "H 2.667 1.616 -1.435", "H 1.392 4.357 -1.389", "H 1.995 4.802 0.248", "H 3.075 3.937 -0.905", "H -1.719 0.251 2.860", "H -3.031 -0.553 2.909", "H -1.282 -4.157 -1.072", "H -1.392 -3.454 0.321", "H 1.116 -3.837 -1.094", "H -1.477 0.248 -2.807"], "saddle 3": ["O 1.386 -2.120 2.373", "P 0.348 -1.932 1.275", "O 0.465 -2.935 0.136", "O -1.070 -1.800 1.816", "O 0.664 -0.481 0.569", "Si 1.520 0.882 0.692", "O 2.515 1.072 1.962", "O 1.754 1.721 -0.693", "N 0.196 2.038 1.310", "Si 0.707 3.505 2.250", "O 3.828 -1.242 2.319", "C -3.231 0.361 -3.032", "N -2.288 -0.190 -2.007", "C -0.875 -0.005 -2.475", "C -2.484 0.529 -0.706", "C -2.557 -1.652 -1.809", "O 3.296 -0.361 -0.232", "O 2.137 -2.245 -1.774", "O -1.569 0.556 2.878", "H 3.760 -0.826 0.492", "H 4.368 -1.533 3.067", "H 3.135 0.336 2.199", "H 2.476 1.406 -1.256", "H -0.472 1.483 1.917", "H -0.434 4.443 2.204", "H 0.978 3.059 3.627", "H 1.896 4.079 1.593", "H 2.926 -1.689 2.397", "H -3.069 -0.172 -3.976", "H -4.257 0.210 -2.678", "H -3.022 1.431 -3.156", "H -0.202 -0.410 -1.712", "H -0.693 1.067 -2.613", "H -0.751 -0.541 -3.423", "H -2.251 1.590 -0.856", "H -3.528 0.407 -0.395", "H -1.810 0.091 0.036", "H -1.847 -2.038 -1.069", "H -2.424 -2.163 -2.770", "H -3.587 -1.771 -1.453", "H -0.376 2.328 0.505", "H 2.934 -1.077 -0.822", "H 1.494 -2.561 -1.067", "H 2.700 -3.008 -1.970", "H -1.290 0.528 3.806", "H -1.397 -0.368 2.520"], "intermediate 2": ["O 1.329 -2.091 2.486", "P 0.319 -1.906 1.356", "O 0.514 -2.886 0.202", "O -1.117 -1.844 1.862", "O 0.591 -0.435 0.709", "Si 1.634 0.829 0.734", "O 2.431 1.226 2.128", "O 1.777 1.705 -0.665", "N 0.219 2.035 1.269", "Si 0.679 3.609 2.014", "O 3.867 -1.826 2.074", "C -3.210 0.302 -3.026", "N -2.261 -0.206 -1.985", "C -0.851 0.056 -2.421", "C -2.521 0.495 -0.685", "C -2.458 -1.681 -1.803", "O 3.091 -0.252 0.174", "O 2.206 -1.954 -1.577", "O -1.591 0.550 2.933", "H 3.492 -0.860 0.887", "H 4.249 -2.653 1.743", "H 3.313 0.864 2.294", "H 2.500 1.457 -1.258", "H -0.410 1.515 1.925", "H -0.454 4.538 1.799", "H 0.888 3.382 3.455", "H 1.890 4.124 1.348", "H 2.893 -2.028 2.274", "H -3.004 -0.217 -3.970", "H -4.235 0.099 -2.693", "H -3.054 1.381 -3.143", "H -0.175 -0.319 -1.647", "H -0.721 1.137 -2.547", "H -0.678 -0.465 -3.370", "H -2.358 1.569 -0.831", "H -3.557 0.301 -0.387", "H -1.826 0.102 0.063", "H -1.746 -2.035 -1.049", "H -2.274 -2.177 -2.764", "H -3.488 -1.857 -1.472", "H -0.363 2.198 0.440", "H 2.825 -0.888 -0.575", "H 1.552 -2.385 -0.939", "H 2.851 -2.643 -1.799", "H -1.324 0.505 3.863", "H -1.435 -0.372 2.572"], "saddle 4": ["O 0.016 -1.085 -2.498", "P -0.828 0.082 -2.048", "O -2.192 -0.348 -1.447", "O -0.982 1.185 -3.082", "O -0.053 0.747 -0.772", "Si -0.487 1.808 0.438", "O -0.729 3.386 0.030", "O -0.451 1.381 2.041", "N 1.451 2.165 0.636", "Si 2.366 2.318 -0.914", "O -4.037 3.139 -0.441", "C 1.463 -1.495 2.679", "N 1.234 -2.393 1.501", "C 2.009 -1.877 0.326", "C -0.228 -2.415 1.167", "C 1.693 -3.781 1.832", "O -2.250 1.313 0.308", "O -2.118 3.451 -2.341", "O -0.631 -3.670 -2.186", "H -2.371 0.511 -0.466", "H -3.516 3.333 -1.256", "H -1.274 3.549 -0.777", "H -1.302 1.073 2.385", "H 1.565 3.006 1.214", "H 1.509 2.971 -1.917", "H 2.793 0.968 -1.323", "H 3.550 3.162 -0.630", "H -4.852 2.714 -0.749", "H 1.116 -0.489 2.421", "H 2.536 -1.488 2.908", "H 0.893 -1.887 3.530", "H 1.851 -2.555 -0.520", "H 3.070 -1.842 0.598", "H 1.637 -0.878 0.080", "H -0.378 -3.074 0.304", "H -0.777 -2.790 2.038", "H -0.544 -1.397 0.922", "H 1.514 -4.423 0.961", "H 2.763 -3.747 2.068", "H 1.122 -4.141 2.696", "H 1.855 1.406 1.199", "H -2.938 2.014 0.121", "H -1.709 2.601 -2.693", "H -1.950 4.137 -3.004", "H -0.420 -2.703 -2.294", "H -0.988 -3.941 -3.044"]}, "run_times": ["search by a learned potential (OrbMol-v2) plus a model of solvation (46 atoms): 1,335 s on 32 vCPUs (AMD EPYC).", "convergence of saddles, with the descents to their ends, by B3LYP-D4 in C-PCM water, in PySCF, 8 runs (46 atoms): 1,825 to 5,899 s each on 16 vCPUs (AMD EPYC, Intel Xeon).", "relaxation of the lowest candidates by B3LYP-D4 in C-PCM water, in PySCF, 4 runs (46 atoms): 1,626 to 2,435 s each on 16 vCPUs (AMD EPYC, Intel Xeon).", "vibrations by B3LYP-D4 in C-PCM water, in PySCF, 16 runs (46 atoms): 1,582 to 3,393 s each on 32 vCPUs (AMD EPYC, Intel Xeon).", "def2-TZVPD single points in PySCF, in four functionals in SMD water, and in ωB97M-V also in C-PCM and a vacuum, 11 runs (46 atoms): 1,418 to 3,124 s each on 16 vCPUs (AMD EPYC, Intel Xeon).", "search by a learned potential (OrbMol-v2) plus a model of solvation, 3 runs (14 to 28 atoms): 189 to 2,044 s each on 16 vCPUs (AMD EPYC).", "relaxation of the lowest candidates by B3LYP-D4 in C-PCM water, in PySCF, 3 runs (14 to 28 atoms): 173 to 419 s each on 8 vCPUs (AMD EPYC, Intel Xeon).", "vibrations by B3LYP-D4 in C-PCM water, in PySCF, 3 runs (14 to 28 atoms): 196 to 659 s each on 16 vCPUs (AMD EPYC).", "search by a learned potential (OrbMol-v2) plus a model of solvation, 2 runs (3 to 7 atoms): 10 to 22 s each on 4 vCPUs (AMD EPYC).", "relaxation of the lowest candidates by B3LYP-D4 in C-PCM water, in PySCF, 2 runs (3 to 7 atoms): 17 to 19 s each on 4 vCPUs (AMD EPYC).", "vibrations by B3LYP-D4 in C-PCM water, in PySCF, 2 runs (3 to 7 atoms): 7 to 32 s each on 4 vCPUs (AMD EPYC).", "def2-TZVPD single points in PySCF, in four functionals in SMD water, and in ωB97M-V also in C-PCM and a vacuum, 5 runs (3 to 28 atoms): 18 to 758 s each on 4 vCPUs (AMD EPYC)."]}